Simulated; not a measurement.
{"material": "amorphous Nb₀.₉Ga₀.₁O₂.₄ on InGaAs₂", "family": "amorphous insulators on silicon, germanium and other cubic channels", "design": {"channel": "InGaAs2", "host": "Nb", "guest": "Ga", "share": 0.1, "nitrogen": 0}, "what": "one periodic stack of amorphous Nb₀.₉Ga₀.₁O₂.₄ and InGaAs₂(001), with two interfaces", "formula": "Ga28In24Nb36As40O108", "method": "A stack is periodic, with two abrupt interfaces on InGaAs₂(001), and has no native oxide, interlayer, hydrogen or fixed charge. Both of the channel's faces end in Ga and In. The insulator has just enough extra anions to take the electrons of the faces' cut bonds. The channel is an unstrained, ordered cell of eight atoms, and not a random alloy. The insulator was melted and quenched between the faces by the learned potential PET-MAD, with every mass set to 25 u, under restraints that keep the channel whole, its back bonds free of anions, the anions apart and the film unpolarised. Then r²SCAN relaxed it for up to about eight steps at one k-point, with the channel's inner planes held, and lined up the two sides by the potentials at their atoms. The insulator's edges are medians over 6 cells of the glass alone, which PET-MAD quenched and r²SCAN relaxed. They are from PBE0 with 1/ε∞ of exact exchange, in one snapshot of PET-MAD's zero-point and 300 K vibrations. The channel's edges are HSE06's at r²SCAN's lattice, with the valence edge raised as spin–orbit coupling raises r²SCAN's. The code is our DFT code, but for the channel's lattice and spin–orbit shift and the glass's ε∞, which are VASP's.", "check_against_measurements": {"summary": "This method failed its check, against internal photoemission from one group on 12 channels and photoemission from seven groups on silicon. Between channels, a change in the insulator's conduction edge over the channel's valence edge was 0.68 eV off (root mean square), where 0.5 was allowed and predicting no change gives 0.70. A change of insulator was 0.69 eV off for electrons, against 0.64, and 0.87 for holes, against 0.92. Without silica, both were about twice as far off as predicting no change. Against internal photoemission, the conduction edges of insulators other than silica lay 0.5 eV too low on silicon, on average, and 0.5 eV too high on germanium. Barriers for holes were 0.7 eV too high on average, and Al₂O₃'s and HfO₂'s on silicon 0.9 to 2.3 eV too high. Nine of the alloy channels weren't compared, SiGe among them. The channel's gap, which the barrier for electrons subtracts, is unchecked, as are the density, the permittivity and the bonds.", "properties": {}}, "caveats": ["The potential feels no long-range field, and it sets where the ions near the interface end up, and so the interface's dipole. Melting eight pairs again in r²SCAN moved their mean barriers by up to 0.7 eV, and the standard errors leave that out.", "A stack has a gap if r²SCAN gives it over 0.3 eV at its one k-point. The others are averaged in, and the mean is unsound if they are the majority.", "By our own rule, a cell is partly crystallised if its cations' strongest Bragg peak is over half a perfect crystal's. Glassy ones have 0.15 to 0.4 of it, and some lie between.", "The hybrid's gaps of these glasses can miss those of real films by about 2 eV either way. Silica's is 9.9 eV against a measured 8.9 (Afanas'ev and Stesmans, 2000)."], "this_stack": {"electron_barrier_ev": 1.764, "hole_barrier_ev": 3.123, "r2scan_gap_at_one_k_point_ev": 1.23}, "mean_of_all_stacks": {"electron_barrier_ev": 1.681, "hole_barrier_ev": 3.207, "percent_with_a_gap": 100.0}, "partly_crystallised": false, "strongest_bragg_peak_of_the_cations": 0.25, "mean_atom_of_the_channel_faces": {"bonds_to_insulator_anions": 2.25, "bonds_to_insulator_cations": 0.188, "bonds_along_the_face": 0.0, "share_with_under_four_bonds": 0.0}, "largest_force_left_ev_angstrom": 0.066, "quench_ps": 14.4, "structure_from_learned_potential": {"lattice_angstrom": [[11.782, 0.0, 0.0], [0.0, 11.782, 0.0], [0.0, 0.0, 37.504]], "sites_fractional": [["Ga", 0.0158, 0.9859, 0.39], ["In", 0.1752, 0.2248, 0.3976], ["Ga", 0.0057, 0.5172, 0.3865], ["In", 0.3025, 0.7753, 0.3901], ["Ga", 0.4759, 0.0475, 0.3844], ["In", 0.7185, 0.2178, 0.4005], ["Ga", 0.5409, 0.4932, 0.3841], ["In", 0.7061, 0.7527, 0.398], ["As", 0.1045, 0.3745, 0.3508], ["As", 0.3534, 0.1577, 0.3486], ["As", 0.1265, 0.8595, 0.3517], ["As", 0.3961, 0.6154, 0.352], ["As", 0.6379, 0.3553, 0.3501], ["As", 0.8904, 0.1277, 0.3577], ["As", 0.6047, 0.8948, 0.3548], ["As", 0.8767, 0.6501, 0.3569], ["Ga", 0.9937, 0.246, 0.3134], ["In", 0.2489, 0.9999, 0.3134], ["Ga", 0.999, 0.7513, 0.3134], ["In", 0.2496, 0.4967, 0.3142], ["Ga", 0.497, 0.2509, 0.3121], ["In", 0.7574, 0.0046, 0.3159], ["Ga", 0.5029, 0.7544, 0.3137], ["In", 0.7612, 0.5092, 0.3147], ["As", 0.1151, 0.125, 0.2749], ["As", 0.385, 0.375, 0.2749], ["As", 0.1151, 0.625, 0.2749], ["As", 0.385, 0.875, 0.2749], ["As", 0.6151, 0.125, 0.2749], ["As", 0.885, 0.375, 0.2749], ["As", 0.6151, 0.625, 0.2749], ["As", 0.885, 0.875, 0.2749], ["Ga", 0.0, 0.0, 0.2356], ["In", 0.25, 0.25, 0.2356], ["Ga", 0.0, 0.5, 0.2356], ["In", 0.25, 0.75, 0.2356], ["Ga", 0.5, 0.0, 0.2356], ["In", 0.75, 0.25, 0.2356], ["Ga", 0.5, 0.5, 0.2356], ["In", 0.75, 0.75, 0.2356], ["As", 0.1151, 0.375, 0.1963], ["As", 0.385, 0.125, 0.1963], ["As", 0.1151, 0.875, 0.1963], ["As", 0.385, 0.625, 0.1963], ["As", 0.6151, 0.375, 0.1963], ["As", 0.885, 0.125, 0.1963], ["As", 0.6151, 0.875, 0.1963], ["As", 0.885, 0.625, 0.1963], ["Ga", 0.0, 0.25, 0.1571], ["In", 0.25, 0.0, 0.1571], ["Ga", 0.0, 0.75, 0.1571], ["In", 0.25, 0.5, 0.1571], ["Ga", 0.5, 0.25, 0.1571], ["In", 0.75, 0.0, 0.1571], ["Ga", 0.5, 0.75, 0.1571], ["In", 0.75, 0.5, 0.1571], ["As", 0.1151, 0.125, 0.1178], ["As", 0.385, 0.375, 0.1178], ["As", 0.1151, 0.625, 0.1178], ["As", 0.385, 0.875, 0.1178], ["As", 0.6151, 0.125, 0.1178], ["As", 0.885, 0.375, 0.1178], ["As", 0.6151, 0.625, 0.1178], ["As", 0.885, 0.875, 0.1178], ["Ga", 0.004, 0.0022, 0.0769], ["In", 0.2396, 0.2578, 0.0791], ["Ga", 0.0014, 0.5048, 0.0791], ["In", 0.249, 0.7498, 0.0769], ["Ga", 0.491, 0.0071, 0.0794], ["In", 0.741, 0.2602, 0.0772], ["Ga", 0.4975, 0.5083, 0.0759], ["In", 0.7504, 0.75, 0.08], ["As", 0.1175, 0.3902, 0.0384], ["As", 0.3683, 0.1299, 0.0411], ["As", 0.1319, 0.8895, 0.0372], ["As", 0.3785, 0.6285, 0.0335], ["As", 0.6133, 0.3902, 0.0351], ["As", 0.8825, 0.1365, 0.0388], ["As", 0.6092, 0.8767, 0.0451], ["As", 0.8944, 0.6366, 0.0403], ["Ga", 0.9767, 0.2875, 0.0032], ["In", 0.2627, 0.0154, 0.9885], ["Ga", 0.9943, 0.7814, 0.0027], ["In", 0.2707, 0.4761, 0.9917], ["Ga", 0.4748, 0.2618, 0.003], ["In", 0.7493, 0.9935, 0.0064], ["Ga", 0.4851, 0.7791, 0.0004], ["In", 0.7684, 0.5136, 0.9993], ["O", 0.3311, 0.5921, 0.4583], ["O", 0.7971, 0.0137, 0.7898], ["O", 0.7405, 0.4677, 0.8424], ["O", 0.4264, 0.1384, 0.8662], ["O", 0.4822, 0.3459, 0.829], ["O", 0.2665, 0.1678, 0.6023], ["O", 0.106, 0.3078, 0.6465], ["Nb", 0.5649, 0.8622, 0.4862], ["O", 0.6338, 0.4411, 0.7723], ["O", 0.384, 0.0987, 0.5425], ["Nb", 0.9296, 0.1412, 0.5313], ["O", 0.0237, 0.9466, 0.8964], ["O", 0.1254, 0.5416, 0.656], ["O", 0.0385, 0.1418, 0.8469], ["Nb", 0.9057, 0.0973, 0.8135], ["Nb", 0.904, 0.8647, 0.5448], ["Nb", 0.9655, 0.9654, 0.9443], ["O", 0.1458, 0.6115, 0.8823], ["O", 0.9453, 0.5285, 0.9274], ["O", 0.8928, 0.8964, 0.987], ["O", 0.5556, 0.7206, 0.9607], ["O", 0.0145, 0.2036, 0.5736], ["O", 0.0462, 0.3627, 0.889], ["O", 0.9966, 0.993, 0.5455], ["Nb", 0.1719, 0.568, 0.464], ["Nb", 0.1345, 0.9981, 0.8572], ["O", 0.089, 0.6768, 0.4878], ["O", 0.3683, 0.9489, 0.4031], ["Nb", 0.1061, 0.379, 0.5257], ["Ga", 0.1262, 0.2561, 0.8671], ["O", 0.7847, 0.2839, 0.4476], ["O", 0.8987, 0.0786, 0.4846], ["O", 0.1746, 0.3793, 0.5725], ["O", 0.7783, 0.8242, 0.8359], ["O", 0.6501, 0.2243, 0.8653], ["O", 0.8703, 0.0867, 0.9373], ["O", 0.0401, 0.2728, 0.9575], ["O", 0.3308, 0.1401, 0.6981], ["Nb", 0.411, 0.8528, 0.8742], ["Nb", 0.4291, 0.2836, 0.4412], ["O", 0.7346, 0.0594, 0.425], ["O", 0.0374, 0.3734, 0.714], ["Nb", 0.3973, 0.4255, 0.8623], ["O", 0.8175, 0.0482, 0.8647], ["O", 0.6209, 0.5995, 0.413], ["O", 0.964, 0.2867, 0.5073], ["O", 0.6638, 0.0024, 0.4965], ["O", 0.3771, 0.3478, 0.9775], ["O", 0.3472, 0.7851, 0.822], ["O", 0.9933, 0.4805, 0.5466], ["Nb", 0.4899, 0.6185, 0.4487], ["O", 0.5719, 0.6138, 0.8201], ["O", 0.2211, 0.8209, 0.4387], ["O", 0.8718, 0.385, 0.9798], ["O", 0.8189, 0.8645, 0.9161], ["O", 0.6546, 0.9181, 0.9637], ["Nb", 0.5248, 0.0151, 0.9527], ["O", 0.572, 0.0835, 0.5789], ["O", 0.8217, 0.2943, 0.9096], ["O", 0.4771, 0.2016, 0.6391], ["O", 0.9219, 0.9219, 0.4247], ["O", 0.5591, 0.1358, 0.9848], ["O", 0.8552, 0.8572, 0.5], ["Nb", 0.2208, 0.6949, 0.8442], ["O", 0.369, 0.4086, 0.7711], ["O", 0.1808, 0.2308, 0.5153], ["O", 0.6891, 0.8442, 0.4487], ["O", 0.1466, 0.0485, 0.4149], ["O", 0.8359, 0.2437, 0.8272], ["O", 0.9648, 0.7217, 0.5522], ["O", 0.8809, 0.3924, 0.7755], ["Nb", 0.6591, 0.999, 0.5492], ["Nb", 0.0639, 0.6336, 0.9244], ["Ga", 0.333, 0.1728, 0.9045], ["O", 0.975, 0.178, 0.7761], ["O", 0.2102, 0.0498, 0.812], ["Ga", 0.6874, 0.9125, 0.807], ["O", 0.7845, 0.1243, 0.5461], ["O", 0.2189, 0.4603, 0.5029], ["O", 0.5906, 0.0248, 0.8235], ["Nb", 0.494, 0.7322, 0.8012], ["O", 0.5946, 0.8261, 0.7771], ["O", 0.434, 0.9193, 0.4718], ["Nb", 0.7563, 0.3646, 0.8059], ["O", 0.4955, 0.9127, 0.9119], ["O", 0.1242, 0.5663, 0.4171], ["O", 0.4575, 0.7422, 0.4237], ["O", 0.3414, 0.128, 0.45], ["O", 0.6372, 0.2448, 0.7933], ["O", 0.9829, 0.9513, 0.8303], ["O", 0.032, 0.2521, 0.4323], ["O", 0.515, 0.499, 0.8843], ["O", 0.2323, 0.2887, 0.8316], ["O", 0.3157, 0.5321, 0.8349], ["O", 0.3274, 0.3301, 0.8962], ["Nb", 0.9497, 0.3646, 0.9287], ["Nb", 0.1635, 0.4365, 0.6847], ["O", 0.2914, 0.3289, 0.4244], ["O", 0.0285, 0.4691, 0.4795], ["Nb", 0.6929, 0.7542, 0.9375], ["Nb", 0.9284, 0.3416, 0.4536], ["Nb", 0.1373, 0.2585, 0.6025], ["O", 0.419, 0.9132, 0.9823], ["O", 0.955, 0.7203, 0.8811], ["Nb", 0.5157, 0.341, 0.7701], ["O", 0.427, 0.183, 0.7878], ["O", 0.9101, 0.4512, 0.4186], ["Nb", 0.8104, 0.9721, 0.4562], ["Nb", 0.2684, 0.541, 0.7727], ["O", 0.5373, 0.8211, 0.8451], ["O", 0.4491, 0.3099, 0.572], ["O", 0.7714, 0.9044, 0.5713], ["O", 0.4212, 0.2737, 0.4901], ["Nb", 0.7558, 0.1487, 0.8967], ["Nb", 0.3086, 0.1478, 0.5035], ["O", 0.5305, 0.1819, 0.4134], ["O", 0.1879, 0.1337, 0.8911], ["O", 0.1415, 0.8265, 0.8485], ["O", 0.5614, 0.8737, 0.5375], ["O", 0.3132, 0.3732, 0.6731], ["Nb", 0.032, 0.3321, 0.7616], ["O", 0.5146, 0.2954, 0.7216], ["O", 0.2213, 0.528, 0.7253], ["O", 0.0999, 0.017, 0.9629], ["O", 0.7761, 0.6542, 0.9633], ["O", 0.2883, 0.9569, 0.8721], ["O", 0.3693, 0.0919, 0.9444], ["O", 0.5523, 0.6928, 0.4878], ["O", 0.8276, 0.5933, 0.4968], ["Nb", 0.5403, 0.1649, 0.8337], ["O", 0.2257, 0.0094, 0.492], ["Nb", 0.2661, 0.1872, 0.7953], ["Nb", 0.961, 0.6012, 0.5153], ["Nb", 0.4317, 0.1797, 0.5903], ["O", 0.1803, 0.2344, 0.7577], ["O", 0.1744, 0.648, 0.798], ["Nb", 0.8918, 0.8528, 0.8688], ["O", 0.1652, 0.5613, 0.9546], ["Ga", 0.6375, 0.5691, 0.8624], ["O", 0.3383, 0.7224, 0.8868], ["O", 0.6767, 0.6781, 0.8948], ["O", 0.4924, 0.439, 0.4309], ["O", 0.1217, 0.4344, 0.7836], ["O", 0.035, 0.7683, 0.9532], ["O", 0.6311, 0.0932, 0.9197], ["Nb", 0.4113, 0.251, 0.6837], ["O", 0.3918, 0.6443, 0.7688], ["Nb", 0.2636, 0.9693, 0.4445]]}, "structure_after_r2scan": {"lattice_angstrom": [[11.782, 0.0, 0.0], [0.0, 11.782, 0.0], [0.0, 0.0, 37.504]], "sites_fractional": [["Ga", 0.0193, 0.9834, 0.39], ["In", 0.1804, 0.2232, 0.3975], ["Ga", 0.0046, 0.5138, 0.3877], ["In", 0.3062, 0.7719, 0.3918], ["Ga", 0.4783, 0.0439, 0.3861], ["In", 0.7223, 0.2122, 0.4024], ["Ga", 0.5426, 0.4886, 0.3851], ["In", 0.7079, 0.7454, 0.3976], ["As", 0.1049, 0.3732, 0.3515], ["As", 0.3555, 0.1546, 0.3495], ["As", 0.1296, 0.8554, 0.3525], ["As", 0.3989, 0.6141, 0.353], ["As", 0.6392, 0.3504, 0.351], ["As", 0.8924, 0.1264, 0.3586], ["As", 0.6057, 0.8922, 0.3557], ["As", 0.878, 0.6481, 0.3574], ["Ga", 0.9942, 0.2461, 0.3135], ["In", 0.248, 0.9985, 0.3137], ["Ga", 0.9999, 0.7517, 0.3134], ["In", 0.2497, 0.4972, 0.3148], ["Ga", 0.4969, 0.2506, 0.3124], ["In", 0.7573, 0.004, 0.3163], ["Ga", 0.503, 0.7542, 0.314], ["In", 0.7597, 0.5068, 0.3152], ["As", 0.1151, 0.125, 0.2749], ["As", 0.385, 0.375, 0.2749], ["As", 0.1151, 0.625, 0.2749], ["As", 0.385, 0.875, 0.2749], ["As", 0.6151, 0.125, 0.2749], ["As", 0.885, 0.375, 0.2749], ["As", 0.6151, 0.625, 0.2749], ["As", 0.885, 0.875, 0.2749], ["Ga", 0.0, 0.0, 0.2356], ["In", 0.25, 0.25, 0.2356], ["Ga", 0.0, 0.5, 0.2356], ["In", 0.25, 0.75, 0.2356], ["Ga", 0.5, 0.0, 0.2356], ["In", 0.75, 0.25, 0.2356], ["Ga", 0.5, 0.5, 0.2356], ["In", 0.75, 0.75, 0.2356], ["As", 0.1151, 0.375, 0.1963], ["As", 0.385, 0.125, 0.1963], ["As", 0.1151, 0.875, 0.1963], ["As", 0.385, 0.625, 0.1963], ["As", 0.6151, 0.375, 0.1963], ["As", 0.885, 0.125, 0.1963], ["As", 0.6151, 0.875, 0.1963], ["As", 0.885, 0.625, 0.1963], ["Ga", 0.0, 0.25, 0.1571], ["In", 0.25, 0.0, 0.1571], ["Ga", 0.0, 0.75, 0.1571], ["In", 0.25, 0.5, 0.1571], ["Ga", 0.5, 0.25, 0.1571], ["In", 0.75, 0.0, 0.1571], ["Ga", 0.5, 0.75, 0.1571], ["In", 0.75, 0.5, 0.1571], ["As", 0.1151, 0.125, 0.1178], ["As", 0.385, 0.375, 0.1178], ["As", 0.1151, 0.625, 0.1178], ["As", 0.385, 0.875, 0.1178], ["As", 0.6151, 0.125, 0.1178], ["As", 0.885, 0.375, 0.1178], ["As", 0.6151, 0.625, 0.1178], ["As", 0.885, 0.875, 0.1178], ["Ga", 0.0055, 0.9973, 0.077], ["In", 0.2453, 0.2521, 0.0786], ["Ga", 0.0057, 0.4992, 0.0794], ["In", 0.2528, 0.7453, 0.0772], ["Ga", 0.4951, 0.0028, 0.0794], ["In", 0.7462, 0.2532, 0.0768], ["Ga", 0.5009, 0.501, 0.0761], ["In", 0.7545, 0.7453, 0.0798], ["As", 0.1196, 0.3832, 0.0384], ["As", 0.3688, 0.1164, 0.0411], ["As", 0.1294, 0.8783, 0.0374], ["As", 0.3809, 0.6187, 0.035], ["As", 0.6129, 0.3768, 0.035], ["As", 0.883, 0.1232, 0.0383], ["As", 0.6142, 0.8729, 0.0452], ["As", 0.894, 0.6234, 0.0408], ["Ga", 0.9799, 0.273, 0.0049], ["In", 0.2636, 0.9934, 0.9896], ["Ga", 0.9932, 0.7632, 0.003], ["In", 0.2749, 0.4661, 0.9924], ["Ga", 0.4756, 0.2442, 0.0024], ["In", 0.7534, 0.9803, 0.003], ["Ga", 0.4923, 0.7659, 0.0029], ["In", 0.7715, 0.4937, 0.9999], ["O", 0.3336, 0.5857, 0.4593], ["O", 0.7839, 0.9728, 0.7915], ["O", 0.7319, 0.4247, 0.8474], ["O", 0.4263, 0.1018, 0.8691], ["O", 0.4764, 0.3039, 0.8309], ["O", 0.2683, 0.1457, 0.6013], ["O", 0.1046, 0.2759, 0.6466], ["Nb", 0.5691, 0.8507, 0.4866], ["O", 0.6217, 0.4018, 0.7786], ["O", 0.4014, 0.0923, 0.5434], ["Nb", 0.9315, 0.1279, 0.5306], ["O", 0.0246, 0.9127, 0.8948], ["O", 0.1302, 0.5065, 0.659], ["O", 0.0322, 0.1022, 0.8454], ["Nb", 0.8969, 0.0555, 0.8134], ["Nb", 0.9126, 0.851, 0.5447], ["Nb", 0.9702, 0.937, 0.9431], ["O", 0.1419, 0.5777, 0.8827], ["O", 0.9491, 0.4968, 0.9289], ["O", 0.8936, 0.8779, 0.9872], ["O", 0.5596, 0.6966, 0.9645], ["O", 0.0183, 0.19, 0.5729], ["O", 0.0402, 0.3203, 0.8889], ["O", 0.0006, 0.9825, 0.5454], ["Nb", 0.1764, 0.5564, 0.465], ["Nb", 0.1316, 0.9609, 0.8538], ["O", 0.0975, 0.6648, 0.49], ["O", 0.3712, 0.9451, 0.4051], ["Nb", 0.1103, 0.3645, 0.5265], ["Ga", 0.1197, 0.217, 0.865], ["O", 0.7876, 0.2772, 0.4498], ["O", 0.9019, 0.0649, 0.4851], ["O", 0.18, 0.3642, 0.5739], ["O", 0.774, 0.7829, 0.8375], ["O", 0.6449, 0.1903, 0.8633], ["O", 0.8708, 0.0549, 0.9358], ["O", 0.0415, 0.2487, 0.9594], ["O", 0.3326, 0.1049, 0.7149], ["Nb", 0.4094, 0.8189, 0.8733], ["Nb", 0.432, 0.2793, 0.4424], ["O", 0.7365, 0.0522, 0.4271], ["O", 0.0208, 0.3466, 0.7151], ["Nb", 0.3903, 0.3837, 0.8636], ["O", 0.8184, 0.0052, 0.865], ["O", 0.6223, 0.595, 0.4138], ["O", 0.9722, 0.2736, 0.5074], ["O", 0.674, 0.9848, 0.4979], ["O", 0.3797, 0.3367, 0.9786], ["O", 0.3459, 0.7413, 0.8211], ["O", 0.0032, 0.4665, 0.5493], ["Nb", 0.4922, 0.6132, 0.4498], ["O", 0.561, 0.5672, 0.8247], ["O", 0.2231, 0.8186, 0.4398], ["O", 0.8711, 0.3621, 0.9808], ["O", 0.8135, 0.832, 0.9156], ["O", 0.6509, 0.8952, 0.9636], ["Nb", 0.5238, 0.992, 0.9514], ["O", 0.5815, 0.0586, 0.5839], ["O", 0.8174, 0.2616, 0.9117], ["O", 0.4586, 0.1389, 0.6463], ["O", 0.926, 0.9153, 0.4243], ["O", 0.5545, 0.1182, 0.9816], ["O", 0.8687, 0.842, 0.4996], ["Nb", 0.2173, 0.6558, 0.8444], ["O", 0.3512, 0.3467, 0.7737], ["O", 0.1928, 0.2185, 0.5188], ["O", 0.6956, 0.8313, 0.4492], ["O", 0.147, 0.0467, 0.4164], ["O", 0.8319, 0.1997, 0.8323], ["O", 0.9778, 0.7116, 0.5545], ["O", 0.8638, 0.3519, 0.7799], ["Nb", 0.6645, 0.9821, 0.5508], ["Nb", 0.0599, 0.6092, 0.9247], ["Ga", 0.3224, 0.1347, 0.9041], ["O", 0.9572, 0.1417, 0.7759], ["O", 0.2043, 0.0211, 0.8087], ["Ga", 0.6789, 0.8677, 0.8089], ["O", 0.788, 0.111, 0.5469], ["O", 0.2231, 0.4447, 0.5032], ["O", 0.5823, 0.9788, 0.8268], ["Nb", 0.4898, 0.6833, 0.8023], ["O", 0.5919, 0.7772, 0.7788], ["O", 0.4428, 0.9189, 0.4741], ["Nb", 0.7453, 0.3198, 0.8112], ["O", 0.486, 0.887, 0.9115], ["O", 0.1239, 0.5581, 0.4189], ["O", 0.4621, 0.7411, 0.4266], ["O", 0.3461, 0.1231, 0.4513], ["O", 0.6326, 0.2006, 0.7937], ["O", 0.9792, 0.9112, 0.8282], ["O", 0.0355, 0.2515, 0.432], ["O", 0.5043, 0.4549, 0.8883], ["O", 0.2262, 0.245, 0.8294], ["O", 0.3087, 0.4906, 0.8367], ["O", 0.3118, 0.2915, 0.8961], ["Nb", 0.9488, 0.3329, 0.9293], ["Nb", 0.1541, 0.3943, 0.6863], ["O", 0.2915, 0.3243, 0.4275], ["O", 0.031, 0.4587, 0.4817], ["Nb", 0.692, 0.7262, 0.938], ["Nb", 0.931, 0.3372, 0.454], ["Nb", 0.1413, 0.2385, 0.6014], ["O", 0.4215, 0.8947, 0.9838], ["O", 0.9555, 0.6899, 0.8837], ["Nb", 0.5096, 0.2981, 0.7723], ["O", 0.4262, 0.14, 0.789], ["O", 0.9086, 0.4499, 0.4203], ["Nb", 0.8132, 0.9587, 0.4559], ["Nb", 0.2618, 0.4919, 0.775], ["O", 0.5358, 0.7741, 0.8462], ["O", 0.4675, 0.2866, 0.5863], ["O", 0.7783, 0.887, 0.5709], ["O", 0.4282, 0.2685, 0.4915], ["Nb", 0.7573, 0.1193, 0.8937], ["Nb", 0.3204, 0.1383, 0.5049], ["O", 0.5334, 0.1781, 0.4149], ["O", 0.1815, 0.0926, 0.8885], ["O", 0.1387, 0.7887, 0.8468], ["O", 0.5653, 0.8615, 0.5382], ["O", 0.3045, 0.3229, 0.6793], ["Nb", 0.0147, 0.2967, 0.7622], ["O", 0.517, 0.262, 0.7229], ["O", 0.2148, 0.4803, 0.7283], ["O", 0.1015, 0.9913, 0.9618], ["O", 0.7815, 0.6344, 0.9644], ["O", 0.2865, 0.9218, 0.8675], ["O", 0.3622, 0.0641, 0.9451], ["O", 0.5534, 0.6815, 0.4898], ["O", 0.8347, 0.5833, 0.5026], ["Nb", 0.5318, 0.1216, 0.834], ["O", 0.2352, 0.0021, 0.4938], ["Nb", 0.2604, 0.1561, 0.7902], ["Nb", 0.9709, 0.5891, 0.5185], ["Nb", 0.4379, 0.1489, 0.5954], ["O", 0.1591, 0.2009, 0.7558], ["O", 0.171, 0.6043, 0.7984], ["Nb", 0.8882, 0.8193, 0.869], ["O", 0.1658, 0.5479, 0.9556], ["Ga", 0.628, 0.5256, 0.867], ["O", 0.3322, 0.6927, 0.8874], ["O", 0.6688, 0.6369, 0.898], ["O", 0.4944, 0.4337, 0.4319], ["O", 0.104, 0.3928, 0.7863], ["O", 0.0313, 0.7463, 0.9536], ["O", 0.6365, 0.0636, 0.9182], ["Nb", 0.4051, 0.2047, 0.6901], ["O", 0.391, 0.5855, 0.771], ["Nb", 0.2633, 0.9675, 0.4449]]}, "definitions": "The barrier for holes is the channel's valence edge less the insulator's, and that for electrons is the insulator's conduction edge less the channel's. By our own rule, the glass's valence edge passes over one filled level for every 20 anions, which in oxides usually puts it 0.2 to 0.7 eV under the highest, and with nitrogen can put it further. Its conduction edge passes over up to as many empty levels that are spread over fewer than ten atoms.", "run_times": ["r²SCAN and HSE06 on the channel's crystal in our DFT code (8 atoms): 279 s on 16 vCPUs (AMD EPYC).", "melt, quench and vibrations of the glass with PET-MAD, 6 runs (102 atoms): 2,081 to 2,597 s each on 4 vCPUs (AMD EPYC).", "r²SCAN relaxation of the glass in our DFT code, 6 runs (102 atoms): 242 to 1,016 s each on 16 vCPUs (AMD EPYC, Intel Xeon).", "levels of the glass in our DFT code, once with HSE06 and twice with dielectric-dependent PBE0, 6 runs (102 atoms): 358 to 429 s each on 16 vCPUs (AMD EPYC).", "melt and quench of the insulator on the channel with PET-MAD, 10 runs (236 atoms): 868 to 1,286 s each on 16 vCPUs (AMD EPYC).", "r²SCAN relaxation of the stack in our DFT code, 10 runs (236 atoms): 397 to 866 s each on 16 vCPUs (AMD EPYC, Intel Xeon)."]}